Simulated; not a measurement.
{"formula": "Mn", "space_group": "Cmcm", "property": "magnetic moments under pressure", "method": {"name": "r²SCAN, from cells of slightly less and more volume with the shape and atoms relaxed, at 0 K", "program": "dft", "known_error": "In our tests of r²SCAN on three strongly magnetic metals, the net moment's fall with pressure was within 12% of the measured one in two of them, but three times too small in YFe₂, and in 29 crystals whose d ln m/d ln V was 1 or more, another meta-GGA found no magnetic order in half, and typically differed by a factor of two in the rest."}, "notes": ["r²SCAN can give V, Cr or Mn moments that are too large, or that the real metal lacks, and may then make it far too soft. In one test, on ten metals in which a third or more of the atoms were of those elements and had at least 1 μB, three bulk moduli were 24 to 43% below the measured ones, and the rest within 18%.", "The remaining notes are on the crystal's structure and ground state.", "r²SCAN can give a metal moments that are too large, or that the real one lacks, and can choose the wrong order.", "r²SCAN's large moments on Mn made several metals' volumes over 5% too large in our tests."], "structure": {"cell": {"a": 2.761, "b": 10.148, "c": 8.542}, "sites": [["Mn", "4c", 0, 0.0243, 0.25], ["Mn", "4c", 0, 0.7496, 0.25], ["Mn", "8f", 0, 0.3691, 0.0313]], "relaxed_in": "r²SCAN", "starting_structure": "a calculated one from the Alexandria database"}, "values": {"log_moment_slope_with_log_volume": 0.61, "hydrostatic_bulk_modulus_GPa": 71.8}, "measured": ["Measured on Mn (I-43m): bulk modulus 131 GPa (powder, X-ray diffraction in a diamond anvil cell to 42 GPa).", "Measured on Mn (I-43m): bulk modulus 118 GPa (293 K)."], "ground_state": {"method": "r²SCAN", "program": "dft", "energy_above_hull_meV_per_atom": 84, "magnetic_order": "antiferromagnetic"}, "notes_on_the_results": {"notes": ["With 2% less and more volume (steps of 0.02 in ln V), and the shape and atoms relaxed, in the same magnetic order, the pressure changes by +1.49 and −1.38 GPa, which is a bulk modulus of 71.8 GPa. Each 1% of volume changes a by 0.34%, b by 0.33% and c by 0.33%.", "The integral of the spin density's size, which is 4.04 μB per atom, changes by −1.24% when squeezed and by +1.19% when stretched, so d ln m/d ln V is 0.61.", "The remaining notes are on the crystal's structure and ground state.", "Another structure of this formula, in space group Im-3m, lies 84 meV per atom below the crystal."]}, "run_times": {"this_property": ["r²SCAN relaxation in a fixed cell, 8 runs (16 atoms, 360 k-points, spin-polarised): from 33 s (2 steps) to 65 s (4 steps) on 16 vCPUs (Intel Xeon), summing to 6.5 min."]}}